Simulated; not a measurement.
{"formula": "NaBaNdSi3O9", "space_group": "P2_12_12_1", "property": "Bader charges", "method": {"name": "r²SCAN, with Bader's analysis of the density", "program": "our DFT code", "known_error": "In our tests on ten compounds of lanthanides with 4f in the core, our DFT code's charge on the lanthanide was 0.03 to 0.08 e higher than VASP's, and no other element's differed by more."}, "notes": ["Sites are numbered by element in the order of the structure's list, and are given only where an element's atoms differ by 0.05 e or more.", "A Bader charge is not an oxidation state: in a salt it's usually smaller, and in an alloy it also counts how the atoms share the space.", "Our own script averages the atoms' charges, and gives any maximum of the density on a bond between two like atoms of a non-metal or metalloid to those atoms.", "The remaining notes are on the crystal's structure and ground state.", "Nd is calculated as trivalent, with its 4f electrons held in the core, so their moment and levels are left out. Its PAW file is pslibrary's, regenerated with an added f projector that was set by agreement with VASP.", "The gap in r²SCAN is usually too narrow, but the 4f levels that are left out, above all Pr's and Tb's, can really lie inside a wide gap, and make the real one narrower still."], "structure": {"cell": {"a": 5.672, "b": 11.505, "c": 12.647}, "sites": [["Na", "4a", 0.0692, 0.2108, 0.3961], ["Ba", "4a", 0.1043, 0.881, 0.4209], ["Nd", "4a", 0.1186, 0.5265, 0.3594], ["Si", "4a", 0.0967, 0.1544, 0.6415], ["Si", "4a", 0.1027, 0.4146, 0.6227], ["Si", "4a", 0.104, 0.8024, 0.6884], ["O", "4a", 0.0097, 0.5056, 0.5376], ["O", "4a", 0.0277, 0.5594, 0.9317], ["O", "4a", 0.0937, 0.6809, 0.7602], ["O", "4a", 0.096, 0.9053, 0.7811], ["O", "4a", 0.1055, 0.2798, 0.5729], ["O", "4a", 0.1234, 0.3098, 0.8867], ["O", "4a", 0.1411, 0.8704, 0.1836], ["O", "4a", 0.1442, 0.5584, 0.1738], ["O", "4a", 0.1534, 0.1849, 0.1252]], "relaxed_in": "r²SCAN", "starting_structure": "a calculated one from the Materials Project"}, "values": {"mean_charges_e": {"Na": 0.89, "Ba": 1.68, "Nd": 2.31, "Si": 3.31, "O": -1.64}, "charges_of_unlike_sites_e": {"O1": -1.61, "O2": -1.61, "O3": -1.7, "O4": -1.71, "O5": -1.71, "O6": -1.61, "O7": -1.62, "O8": -1.62, "O9": -1.61}, "mean_basin_volumes_Å3": {"Na": 8.8, "Ba": 24.3, "Nd": 16.7, "Si": 2.8, "O": 16.4}}, "ground_state": {"method": "r²SCAN", "program": "our DFT code", "energy_above_hull_meV_per_atom": 0, "magnetic_order_without_4f_moments": "none"}, "run_times": {"this_property": ["Our DFT code, r²SCAN single point with Bader charges (60 atoms, 60 k-points): 78 s on 16 vCPUs (AMD EPYC)."]}}